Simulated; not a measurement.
{"fragment": "Mo(NH2)(HI)I3", "formula": "MoH3NI4", "face": "β-Mo₂N(001)", "about": "Part of a network of reactions for the thermal atomic layer deposition of Mo2N on itself. The slab was cut from the crystal at rev-vdW-DF2's lattice (a = 4.244, c = 7.987 Å), and is 10.3 Å thick, with its lowest 67% of atoms held and Mo and N outermost. In rev-vdW-DF2 it had the lowest surface energy of 12 endings with the film's own formula, of 8 low-index faces that aren't polar, each in its smallest cell. In rev-vdW-DF2's tests of this slab with Cl, CO and an adatom, a finer k-mesh than the energies' moved an energy of adsorption by up to 0.03 eV (1.3%), a wider cell (where the site was the same) by 0.01 eV (0.4%), and more held layers by 0.01 eV (0.6%), where the percentages are of those energies' mean size. In rev-vdW-DF2 3.5% of the bulk crystal's phonon modes are imaginary, down to 125i cm⁻¹, so it may distort, though this slab didn't. By that functional's static energies this ending would take up more N wherever the film is stable, so a lone fragment here binds to a face that would probably be partly covered. Vibrations are taken on a rigid slab, so by the reduced mass the stretch of a bond to one of its N, other than H's, can be a quarter or more too low. The film is taken to be this form of the crystal, though it may grow in another, or be amorphous.", "method": "Plane-wave PAW DFT. rev-vdW-DF2 made the structures and vibrations, from starts that learned potentials proposed, and r²SCAN+rVV10, optB88-vdW and RPBE are single points on those structures. optB88-vdW is close kin to rev-vdW-DF2, so their agreement shows little, and RPBE has no dispersion, so it binds large fragments too weakly. A star marks what is adsorbed. Each fragment is alone in its cell on a clean face, where a film that grows is crowded and rough. Energies are electronic, with no zero-point energy unless they say so. The slab is Mo72N36, with its lowest 72 atoms held, in a cell of 1.08 nm² by 27.5 Å, with a dipole correction. Its k-mesh is 2×2 shifted for structures and 3×3 shifted for energies, which are extrapolated from a Gaussian smearing of 0.2 eV. Each energy had a search for lower electronic states. rev-vdW-DF2's also tested for a magnet, and the other methods have spin only where it found one. Free molecules and solids were relaxed in rev-vdW-DF2 too, in cells and meshes of their own, and each method has one cutoff for them and the slab. Atoms count as bonded within 1.22 times the sum of their covalent radii plus 0.1 Å, and hollows of different stacking aren't told apart. Wavenumbers are with the slab held still, so by the reduced mass the stretch of a bond to one of its atoms is too low, by up to about half where that atom is much the lighter.", "search": "The learned potential PET-MAD relaxed 112 starts, which were made by docking it at random sites. It then tried 96 changes to the lowest. Another learned potential relaxed 144 more starts. DFT relaxed 3 of the proposed structures.", "known_errors": ["Against 9 binding energies of H, O and small molecules on Ru, Rh and Ir, derived from measurements, the mean absolute error was 0.33 eV (29% of the mean size) in rev-vdW-DF2, 0.49 (43%) in r²SCAN+rVV10, 0.33 (29%) in optB88-vdW and 0.29 (25%) in RPBE. In rev-vdW-DF2, all of them were too strong. RPBE's error is mostly that of NH₃ and two alkanes, which it binds too weakly or not at all. In rev-vdW-DF2, 7 differences between them of over 0.2 eV (0.61 on average) were 25% off, and 100% had the right sign. So rev-vdW-DF2 missed our pass mark (0.2 eV and 25%, with differences under 50% off and 85% right in sign). Trends between faces are barely tested. No measured case had a halogen, a precursor or a large ligand, or was on Mo or a compound.", "In all 26 whole reactions that were checked against tabulated enthalpies (of metal halides, carbonyls and RuO₄), all four methods put the way from the gaseous precursor to the film too far uphill, by a mean 1.6 to 1.9 eV a molecule (47% to 57% of the mean size). Their spread doesn't show this error, and how it's shared among the steps is unknown.", "A random 75 early fragments were searched again, about three times as hard and from another seed. In rev-vdW-DF2 that found a state over 0.1 eV lower (3% of a mean formation energy) in 6 of them, by at most 0.8 eV. The larger ones among them had had about 50 to 65 starts on PET-MAD, where later ones have 112."], "first_starts_that_became_something_else_on_PET-MAD": {"Mo(NH2)I4* + H*": 26, "Mo(NH2)I3* + H* + I*": 19, "Mo(NH2)I2* + H* + 2 I*": 8, "Mo(NH2)I* + H* + 3 I*": 7, "others": 29}, "formation_energy_eV": {"reaction": "Mo(solid) + 4 HI(g) + NH3(g) → Mo(NH2)(HI)I3* + 2 H2(g)", "rev-vdW-DF2": -7.06, "r²SCAN+rVV10": -7.72, "optB88-vdW": -7.32, "RPBE": -4.25, "range": "3.47 eV, 53% of their mean size (0.66 eV without RPBE)", "signs": "agree"}, "in_rev-vdW-DF2": {"bonded": "Mo to 4 Mo; I to 1 Mo (×3); N to 1 Mo", "bonds_to_the_slab_Å": {"Mo1–Mo(s)": [2.83, 2.9, 2.9, 3.05], "I4–Mo(s)": [2.76], "I5–Mo(s)": [2.77], "I6–Mo(s)": [2.78], "N7–Mo(s)": [2.13]}, "own_bonds_Å": {"Mo1–I2": 2.96, "I2–H3": 1.65, "Mo1–I4": 2.9, "Mo1–I5": 2.87, "Mo1–I6": 2.92, "Mo1–N7": 2.13, "N7–H8": 1.03, "N7–H9": 1.03}, "bader_charge_e": -0.96, "bader_charges_e": {"Mo1": 0.71, "I2": 0.11, "H3": -0.07, "I4": -0.42, "I5": -0.42, "I6": -0.43, "N7": -1.14, "H8": 0.35, "H9": 0.35}, "work_function_eV": {"clean": 4.15, "with_it": 3.61}, "d_band_centre_of_the_bonded_atoms_when_clean_eV": -0.3, "largest_move_of_a_slab_atom_Å": 0.22, "wavenumbers_cm-1": "25 26 34 44 55 65 67 75 86 114 117 121 137 160 164 213 222 379 435 485 640 782 795 1492 2042 3301 3379", "poses_and_their_eV_above_it_on_the_structures_mesh": [["Mo to 4 Mo; I to 1 Mo (×3); N to 1 Mo", 0.0], ["Mo to 4 Mo; I to 1 Mo (×3); N to 1 Mo", 0.04]], "structure_Å": "Mo1 0.00 0.00 1.81; I2 -0.28 0.06 4.76; H3 0.86 -1.01 5.28; I4 2.04 2.03 2.24; I5 1.96 -2.00 2.43; I6 -2.06 1.98 2.43; N7 -1.50 -1.50 1.91; H8 -1.21 -2.39 2.34; H9 -2.38 -1.22 2.35; Mo(s) -1.62 -1.61 -0.21; Mo(s) 1.32 1.30 -0.33; Mo(s) -1.63 1.26 -0.23; Mo(s) 1.25 -1.64 -0.22"}, "doubts": ["Some of these results are doubtful; see the notes after them."], "notes_on_the_results": {"doubts": ["It had the program's warning on its electronic state: density in vacuum.", "In DFT 1 of its 3 starts didn't stay whole, and the lowest of those became Mo(NH2)(HI)I2* + I*, so this minimum may be a high and short-lived one, whose energy is no guide to how strongly the face binds it."]}, "run_times": ["a search for a fragment's poses with the learned potential PET-MAD (117 atoms): 1,256 s on 16 vCPUs (AMD EPYC).", "relaxations with a learned potential, and not DFT (117 atoms): 37 s on one shared H100.", "rev-vdW-DF2 relaxation of a slab, 4 runs (108 to 117 atoms): 56 to 685 s each on 16 vCPUs (AMD EPYC).", "rev-vdW-DF2 single point on a slab, with a search for lower electronic states, 3 runs (108 to 117 atoms): 31 to 1,487 s each on 16 vCPUs (AMD EPYC, Intel Xeon).", "r²SCAN+rVV10 single point on a slab, with a search for lower electronic states, 2 runs (108 to 117 atoms): 227 to 290 s each on 16 vCPUs (AMD EPYC, Intel Xeon).", "optB88-vdW single point on a slab, with a search for lower electronic states, 2 runs (108 to 117 atoms): 92 to 95 s each on 16 vCPUs (Intel Xeon).", "RPBE single point on a slab, with a search for lower electronic states, 2 runs (108 to 117 atoms): 77 to 122 s each on 16 vCPUs (AMD EPYC, Intel Xeon).", "rev-vdW-DF2 force constants of an adsorbate by finite differences in the DFT code, 2 runs (117 atoms): 576 to 1,115 s each on 16 vCPUs (AMD EPYC, Intel Xeon)."]}